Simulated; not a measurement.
{"formula": "C4H2N5NaO", "space_group": "P2_1/c", "property": "Bader charges", "method": {"name": "r²SCAN+rVV10, with Bader's analysis of the density", "program": "our DFT code", "known_error": "In our tests on over 100 crystals, our DFT code's and VASP's mean charges of an element differed by 0.01 e in the median, and by about 0.3 e at most, in perchlorates, where our DFT code's match a calculation with all the electrons."}, "notes": ["Sites are numbered by element in the order of the structure's list, and are given only where an element's atoms differ by 0.05 e or more.", "A Bader charge is not an oxidation state: in a salt it's usually smaller, and in an alloy it also counts how the atoms share the space.", "Our own script averages the atoms' charges, and gives any maximum of the density on a bond between two like atoms of a non-metal or metalloid to those atoms.", "The remaining notes are on the crystal's structure and ground state.", "The gap in r²SCAN+rVV10 is typically 20 to 30% too narrow, by our tests."], "values": {"mean_charges_e": {"Na": 0.9, "C": 0.79, "O": -1.29, "N": -0.81, "H": 0.62}, "charges_of_unlike_sites_e": {"C1": 0.62, "C2": 0.97, "C3": 0.63, "C4": 0.96, "N1": -0.65, "N2": -0.65, "N3": -0.13, "N4": -1.28, "N5": -1.31}, "mean_basin_volumes_Å3": {"Na": 8.7, "C": 9.2, "O": 20.4, "N": 17.5, "H": 2.0}}, "structure": {"cell": {"a": 3.569, "b": 20.327, "c": 9.602, "beta": 97.94}, "sites": [["Na", "4e", 0.1497, 0.1215, 0.1951], ["C", "4e", 0.0269, 0.1306, 0.7035], ["C", "4e", 0.0873, 0.1263, 0.5622], ["C", "4e", 0.111, 0.0853, 0.8133], ["C", "4e", 0.2661, 0.0219, 0.8105], ["O", "4e", 0.3789, 0.6935, 0.3482], ["N", "4e", 0.0094, 0.113, 0.9303], ["N", "4e", 0.1231, 0.684, 0.7416], ["N", "4e", 0.1298, 0.6718, 0.6069], ["N", "4e", 0.1416, 0.1224, 0.4466], ["N", "4e", 0.3911, 0.5304, 0.3057], ["H", "4e", 0.3025, 0.7365, 0.3074], ["H", "4e", 0.3457, 0.6978, 0.4472]], "relaxed_in": "r²SCAN+rVV10", "starting_structure": "a measured one from the Crystallography Open Database"}, "ground_state": {"method": "r²SCAN+rVV10", "program": "our DFT code", "energy_above_hull_meV_per_atom": 321, "magnetic_order": "none"}, "notes_on_the_results": {"notes": ["The basins leave out 9% of the cell, where the density is under 0.001 electrons per bohr³."]}, "run_times": {"this_property": ["Our DFT code, r²SCAN+rVV10 single point with Bader charges (52 atoms, 60 k-points): 38 s on 16 vCPUs (AMD EPYC)."]}}